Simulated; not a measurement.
{"formula": "Li4TbY3S8", "space_group": "R-3m", "property": "relaxed structure and formation energy", "method": {"name": "r²SCAN", "program": "our DFT code", "known_error": "On compounds of trivalent lanthanides with 4f in the core in our tests, it missed measured volumes by 1.5% and five formation enthalpies by 0.1 eV per atom on average. Its competing phases and elements may have used any of our builds. Put on one zero, their energies agreed within 0.13 meV per atom in nine of ten, but about one magnetic run in fifty ended in another state."}, "notes": ["A learned potential took the relaxation's first steps, and DFT finished it. No distortion of lower symmetry was looked for, except any that an order of spins or orbitals brings, so the crystal may be unstable against one.", "The hull is built from a list of measured and predicted phases of these elements, in the same method. Most of those were relaxed by a learned potential and then loosely by DFT, which in a few left the potential's cell as it was.", "A label such as Li1 counts that element's sites, in the structure's order.", "The formation energy is relative to bcc Li, hcp Tb (taken without spin, though weak 5d moments would lower that metal by about 20 meV per atom in r²SCAN with 4f frozen), hcp Y (ferromagnetic in r²SCAN, unlike the real metal; the moments lower that metal by about 40 meV per Y atom) and orthorhombic S₈.", "Our list of phases has no other structure of this formula, so none was compared.", "Tb is calculated as trivalent, with its 4f electrons held in the core, so their moment and levels are left out. Its PAW file is pslibrary's, regenerated with an added f projector that was set by agreement with VASP.", "Holding 4f in the core leaves false steps in formation energy from one lanthanide to the next. The energy above the hull mostly cancels these steps. A frozen 4f shell overstates the lanthanides' contraction. In our r²SCAN tests against measured cells, insulators' volumes were typically 2% too large with Pr or Nd and 1 to 2% too small with Dy to Tm, against 0.5% too large with Y, La or Lu.", "The gap in r²SCAN is usually too narrow, but the 4f levels that are left out, above all Pr's and Tb's, can really lie inside a wide gap, and make the real one narrower still."], "caution": "Some of these results are doubtful; see the notes after them.", "structure": {"cell": {"a": 7.826, "c": 18.527}, "sites": [["Li", "3a", 0, 0, 0], ["Li", "9e", 0.5, 0, 0], ["Tb", "3b", 0, 0, 0.5], ["Y", "9d", 0.5, 0, 0.5], ["S", "6c", 0, 0, 0.2499], ["S", "18h", 0.1662, 0.8338, 0.0833]], "relaxed_in": "r²SCAN", "before_relaxation": {"source": "a calculated one from the Alexandria database", "space_group": "R-3m", "cell": {"a": 7.84, "c": 18.551}, "sites": [["Li", "3a", 0, 0, 0], ["Li", "9e", 0.5, 0, 0], ["Tb", "3b", 0, 0, 0.5], ["Y", "9d", 0.5, 0, 0.5], ["S", "6c", 0, 0, 0.2503], ["S", "18h", 0.1663, 0.8337, 0.083]]}}, "values": {"formation_energy_eV_per_atom": -2.121, "energy_above_hull_meV_per_atom": 0, "band_gap_eV": 2.35, "density_g_per_cm3": 3.6, "volume_Å3_per_atom": 20.47, "magnetic_order_without_4f_moments": "none", "dimensions_of_bonding": 3, "is_polar": false, "nearest_neighbours_Å": {"Li–S": 2.73, "Y–S": 2.73, "Tb–S": 2.74}, "neighbours": {"Li1": "6 S at 2.73 Å [LiS₆ octahedron]", "Li2": "6 S at 2.74 Å [LiS₆ octahedron]", "Tb": "6 S at 2.74 Å [TbS₆ octahedron]", "Y": "6 S at 2.73 Å [YS₆ octahedron]", "S1": "3 Y at 2.73 Å and 3 Li at 2.74 Å", "S2": "3 Li (1 at 2.73 and 2 at 2.74 Å), 2 Y at 2.73 Å and 1 Tb at 2.74 Å"}, "shortest_distances_of_other_pairs_Å": {"Li–Tb": 3.83, "Li–Y": 3.83, "Li–Li": 3.91, "Tb–Y": 3.91, "Y–Y": 3.91}, "lowest_mixture_of_other_formulas": [{"formula": "LiYS2", "space_group": "R-3m", "share_of_atoms": 0.75, "formation_energy_eV_per_atom": -2.123, "structure_is_from": "the Materials Project"}, {"formula": "LiTbS2", "space_group": "R-3m", "share_of_atoms": 0.25, "formation_energy_eV_per_atom": -2.118, "structure_is_from": "the Materials Project"}], "energy_above_that_mixture_meV_per_atom": 0}, "notes_on_the_results": {"notes": ["Through its 6 S, Li1 shares edges with 6 Li and 6 Y, and corners with 6 Tb. Through its 6 S, Li2 shares edges with 6 Li, 2 Tb and 4 Y, and corners with 6 Y. Through its 6 S, Tb shares edges with 6 Li and 6 Y, and corners with 6 Li. Through its 6 S, Y shares edges with 6 Li, 2 Tb and 4 Y, and corners with 6 Li.", "No moments survive from a start with parallel spins.", "Whether the band gap is direct is left open, since the calculated cell is nearly 4 copies of a smaller one, whose bands it folds together."]}, "run_times": {"relaxation_and_ground_state": ["The learned potential PET-OMat, first guess at the structure, which DFT may not use (16 atoms): 6 s on 4 vCPUs (Intel Xeon).", "Our DFT code, r²SCAN single point, 2 runs (16 atoms): 16 s (5×5×5 k-mesh) and 17 s (3×3×3 k-mesh, spin-polarised) on 4 vCPUs (Intel Xeon).", "Our DFT code, r²SCAN relaxation (16 atoms, 3×3×3 k-mesh, 6 steps): 13 s on 4 vCPUs (Intel Xeon).", "Our DFT code, r²SCAN single point with band energies, 4 runs (16 atoms, 3×3×3 k-mesh): from 10 s (bands at 11 k-points) to 15 s (bands at 39 k-points) on 4 vCPUs (Intel Xeon), summing to 49 s.", "Together these used 6.7 vCPU-minutes."]}}